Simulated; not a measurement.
{"formula": "RhSnAs", "space_group": "P2_1/c", "property": "band gap", "method": {"name": "HSE06, without phonons or spin–orbit coupling, but for the values that name the coupling", "program": "dft", "known_error": "In our tests HSE06 closed several narrow gaps, of up to 0.3 eV, and an optical one of 0.75 eV. A zero can also be false where the real crystal has a lower symmetry."}, "values": {"band_gap_eV": 0.0, "band_gap_with_spin_orbit_eV": 0.0}, "structure": {"cell": {"a": 6.427, "b": 6.282, "c": 6.493, "beta": 113.56}, "sites": [["Rh", "4e", 0.2047, 0.017, 0.1974], ["Sn", "4e", 0.3555, 0.6343, 0.1228], ["As", "4e", 0.153, 0.131, 0.8268]], "relaxed_in": "r²SCAN", "starting_structure": "a calculated one from the Alexandria database"}, "ground_state": {"method": "r²SCAN", "program": "dft", "energy_above_hull_meV_per_atom": 74, "band_gap_eV": 0.0, "band_gap_with_spin_orbit_eV": 0.0, "magnetic_order": "none"}, "notes_on_the_results": {"notes": ["When HSE06 is made self-consistent with spin–orbit coupling, there is still no gap."]}, "run_times": {"this_property": ["HSE06 single point with band energies (12 atoms, 72 k-points, bands at 8 k-points): 73 s on 16 vCPUs (Intel Xeon).", "r²SCAN+SOC single point with band energies (12 atoms, 120 k-points, with a search for the band edges over many further k-points): 83 s on 16 vCPUs (Intel Xeon).", "HSE06+SOC single point with band energies (12 atoms, 72 k-points, bands at 4 k-points): 6.8 min on 32 vCPUs (Intel Xeon).", "Together these used 4.3 vCPU-hours."]}}